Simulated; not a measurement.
{"material": "amorphous SiO₂/largely crystalline HfO₂ with an oxide layer of 75% Rb and 25% Mg", "family": "dipole layers between amorphous silica and largely crystalline hafnia", "design": {"dopant": "Rb", "codopant": "Mg", "share": 25}, "added_cations_1e14_per_cm2": {"Mg": 1.81, "Rb": 5.44}, "method": "Learned potentials made this structure. NEP89 quenched the two films, and PET-MAD relaxed them, and then, with every mass set to 25 u, melted the middle of the stack at 5000 K, held it at 3200 K for 4.5 ps, cooled it to 1400 K in 9 ps and then to 100 K, and relaxed it. r²SCAN at 500 eV (PAW, Γ point, dipole correction) then relaxed it for up to 12 steps, towards 0.12 eV/Å. Atoms tagged 0 stayed where the potentials put them, and those tagged 2 moved as one body. The undoped stacks' and crystalline oxides' values were calculated beforehand in the DFT code, with the same PAW files. A threshold shift is the vacuum step of a blank, which is the same stack with a layer of HfO₂, less this stack's.", "check_against_measurements": "This method missed its check: for six elements, differences between mean shifts were 0.32 V off, where 0.25 was allowed and predicting no change gives 0.44. That supports a large change's direction, and not its size. The other quantities are unchecked. No measured shift was compared for Rb.", "limits": "There is no silicon channel, gate metal or fixed charge, and the layer was put at the interface by hand. The potentials have no explicit long-range electrostatics. PET-MAD's energies favour large dipoles more than r²SCAN's do, so it probably exaggerates differences between layers. The slab's free faces can set its gap. The melt's height is fixed by an assumed volume for each oxide, which the added thickness mostly repeats.", "note": "This is one small glass. Its step scatters from glass to glass by 0.6 to 1.2 V, depending on the layer, so only the mean of many is a prediction. A state's shares are as the DFT code divides it among the atoms, and another division would give other shares.", "zero_of_the_shifts": "The blank only adds HfO₂ to HfO₂, which should shift nothing, yet its vacuum step lies 0.26 ± 0.05 V from that of the stack with no layer, for an unknown cause. So the zero of these shifts is unsure by about that much, and those from the blank were mostly more negative than the measured ones.", "threshold_shift_of_all_cells_V": {"mean": -1.719, "standard_error": 0.12, "cells": 122, "mean_from_the_stack_with_no_layer": -1.463}, "r2SCAN": {"vacuum_step_hafnia_less_silica_eV": -0.331, "slab_gap_eV": 4.176, "highest_filled_state_shares": {"Si": 0.0, "O": 0.95, "Hf": 0.04, "Rb": 0.0, "Mg": 0.0}, "lowest_empty_state_shares": {"Si": 0.09, "O": 0.58, "Hf": 0.17, "Rb": 0.14, "Mg": 0.02}, "threshold_shift_V": -1.522, "largest_force_left_eV_per_angstrom": 0.73, "dopants": {"Mg": {"effective_coordination_number": 4.29, "oxygen_bond_angstrom": 2.008, "share_of_its_oxygens_on_Si": 1.0, "share_of_its_oxygens_on_Hf": 0.38}, "Rb": {"effective_coordination_number": 6.4, "oxygen_bond_angstrom": 2.971, "share_of_its_oxygens_on_Si": 0.54, "share_of_its_oxygens_on_Hf": 0.64}}, "Si_O_Si_bridges": 41, "oxygens_on_one_Si": 14, "O_O_bonds": 0}, "structure_from_the_learned_potentials": {"cell_angstrom": [10.5, 10.5, 29.0], "elements": "Si Si Si O O O O O Si O O O O O O O O O Si O Si O O O Si O O O O O Si O Si O O Si Si O Si Si Si O O O Si O O O Si O O Si O Si Si O O O O O O O O Si O O O Si Si O Si Si Hf O O Hf Hf O Hf O O O O O O Hf O Hf O Hf Hf O O Hf Hf O O O O Hf O O Hf O O O O Hf Hf Hf O Hf O O O O O Hf O O O O O Hf O Hf Hf O Hf O O O Hf O Hf O O O O O Hf O O O Rb Rb O O Rb Rb Mg O Mg Rb Rb O O", "tags": "1010001100100101101101001010101101011000111101100110110100011001010110001221222122211212222212121222111211211122111121211121212211112222212111211111111111111", "positions_angstrom": [[6.582, 0.238, 11.323], [5.356, 6.507, 5.9], [5.454, 1.754, 9.253], [4.18, 5.397, 5.739], [1.628, 4.806, 5.667], [1.114, 8.47, 7.834], [5.0, 2.701, 10.399], [5.405, 5.531, 12.773], [8.049, 5.33, 6.111], [6.78, 2.412, 8.564], [1.484, 0.916, 10.288], [6.089, 2.103, 6.048], [2.906, 4.525, 7.963], [1.673, 0.367, 14.98], [0.042, 10.028, 6.035], [8.328, 6.266, 13.15], [3.431, 7.256, 12.303], [6.75, 5.894, 5.306], [2.853, 5.614, 9.231], [7.953, 9.811, 11.192], [1.043, 8.726, 6.242], [5.435, 7.904, 9.839], [2.514, 9.02, 5.682], [9.442, 9.755, 8.368], [0.366, 1.804, 9.512], [4.476, 9.098, 7.586], [5.335, 10.387, 12.306], [7.927, 3.803, 6.62], [10.144, 8.127, 16.296], [8.487, 1.21, 6.817], [0.215, 4.728, 10.488], [2.282, 10.188, 12.4], [0.017, 8.71, 8.991], [10.392, 4.848, 12.058], [3.513, 2.834, 6.026], [1.056, 10.278, 11.372], [8.877, 0.654, 11.413], [0.571, 7.324, 5.581], [4.574, 1.642, 6.399], [4.758, 7.742, 8.42], [2.311, 9.733, 14.009], [9.391, 1.46, 10.097], [5.953, 0.317, 9.863], [3.887, 9.511, 14.309], [0.358, 5.767, 6.02], [0.761, 3.279, 10.012], [0.685, 9.025, 10.438], [5.62, 6.753, 7.482], [9.351, 6.058, 8.546], [1.38, 5.726, 9.97], [9.274, 4.94, 9.712], [4.083, 9.208, 6.005], [3.799, 5.255, 10.543], [9.588, 5.322, 13.424], [9.804, 0.37, 7.239], [9.603, 7.426, 9.321], [4.896, 7.964, 5.28], [0.142, 5.61, 7.641], [4.504, 1.344, 8.004], [7.54, 1.499, 11.924], [2.841, 4.92, 13.127], [0.369, 1.413, 7.944], [4.37, 0.25, 5.581], [3.874, 5.694, 12.169], [9.456, 5.36, 5.285], [9.286, 4.015, 14.306], [3.315, 7.041, 8.586], [0.371, 6.726, 15.841], [5.446, 9.616, 13.868], [8.207, 6.273, 7.432], [3.06, 4.377, 6.34], [7.349, 2.369, 7.028], [5.958, 7.814, 17.57], [9.825, 5.014, 23.663], [6.328, 7.821, 23.719], [7.643, 10.077, 19.468], [1.078, 8.972, 23.288], [9.827, 10.264, 23.664], [8.076, 3.722, 23.292], [10.079, 2.395, 16.351], [1.077, 7.502, 21.897], [1.075, 4.978, 21.705], [2.825, 5.014, 23.659], [9.393, 8.848, 19.607], [1.374, 8.48, 14.184], [2.827, 1.139, 22.189], [6.564, 9.904, 17.595], [8.079, 8.971, 23.292], [6.324, 2.572, 23.72], [6.326, 1.135, 22.194], [1.076, 3.722, 23.287], [8.074, 2.251, 21.906], [6.522, 1.051, 20.08], [2.827, 6.388, 22.189], [9.607, 7.238, 18.469], [4.585, 10.228, 21.706], [4.73, 6.227, 17.771], [2.828, 7.824, 23.714], [4.582, 4.979, 21.707], [4.577, 3.722, 23.29], [1.276, 2.642, 19.15], [1.878, 5.248, 18.566], [0.836, 9.782, 19.583], [8.077, 7.501, 21.903], [3.085, 7.195, 20.093], [7.31, 2.535, 16.554], [8.076, 4.975, 21.709], [2.867, 6.874, 18.026], [8.741, 3.98, 16.321], [6.614, 6.475, 14.201], [4.579, 7.503, 21.901], [9.824, 1.136, 22.192], [4.024, 8.702, 18.058], [9.909, 6.098, 20.041], [6.184, 8.607, 19.789], [7.712, 7.027, 18.087], [8.076, 10.226, 21.709], [0.049, 10.113, 16.023], [6.326, 5.012, 23.666], [8.911, 0.245, 17.694], [6.094, 7.792, 15.606], [10.015, 5.698, 16.775], [1.075, 10.228, 21.705], [7.496, 0.588, 16.256], [9.83, 7.824, 23.715], [4.187, 8.882, 20.052], [4.58, 8.972, 23.29], [1.074, 2.251, 21.898], [0.595, 4.429, 19.652], [6.036, 8.277, 13.174], [8.974, 0.074, 15.023], [0.95, 0.245, 17.778], [6.328, 6.386, 22.193], [4.577, 2.253, 21.9], [9.826, 6.387, 22.191], [6.327, 10.262, 23.668], [2.828, 10.265, 23.658], [9.375, 3.765, 18.54], [2.825, 2.574, 23.713], [1.109, 8.082, 18.523], [10.164, 1.892, 18.298], [2.784, 10.363, 19.948], [9.827, 2.574, 23.716], [9.832, 0.842, 20.064], [3.115, 2.39, 11.921], [1.3, 3.04, 14.503], [1.982, 6.662, 16.053], [0.237, 6.168, 14.273], [6.481, 3.924, 19.308], [6.518, 5.01, 10.064], [2.183, 6.724, 13.86], [6.14, 0.217, 14.776], [4.861, 8.323, 11.561], [3.593, 1.164, 17.647], [6.243, 2.966, 13.824], [10.246, 0.308, 12.212], [7.196, 5.116, 15.508]]}, "structure_after_r2SCAN": {"cell_angstrom": [10.5, 10.5, 29.0], "elements": "Si Si Si O O O O O Si O O O O O O O O O Si O Si O O O Si O O O O O Si O Si O O Si Si O Si Si Si O O O Si O O O Si O O Si O Si Si O O O O O O O O Si O O O Si Si O Si Si Hf O O Hf Hf O Hf O O O O O O Hf O Hf O Hf Hf O O Hf Hf O O O O Hf O O Hf O O O O Hf Hf Hf O Hf O O O O O Hf O O O O O Hf O Hf Hf O Hf O O O Hf O Hf O O O O O Hf O O O Rb Rb O O Rb Rb Mg O Mg Rb Rb O O", "tags": "1010001100100101101101001010101101011000111101100110110100011001010110001221222122211212222212121222111211211122111121211121212211112222212111211111111111111", "positions_angstrom": [[6.703, 0.077, 11.243], [5.356, 6.507, 5.9], [5.47, 1.69, 9.276], [4.18, 5.397, 5.739], [1.628, 4.806, 5.667], [1.114, 8.47, 7.834], [4.99, 2.518, 10.511], [5.369, 5.304, 12.696], [8.049, 5.33, 6.111], [6.78, 2.412, 8.564], [1.542, 0.883, 10.266], [6.089, 2.103, 6.048], [2.906, 4.525, 7.963], [2.063, 0.47, 14.83], [0.042, 10.028, 6.035], [8.389, 5.772, 12.949], [3.443, 7.157, 12.28], [6.75, 5.894, 5.306], [2.854, 5.611, 9.222], [8.116, 9.715, 11.07], [1.043, 8.726, 6.242], [5.469, 7.876, 9.819], [2.514, 9.02, 5.682], [9.442, 9.755, 8.368], [0.432, 1.789, 9.502], [4.476, 9.098, 7.586], [5.494, 10.123, 12.237], [7.927, 3.803, 6.62], [10.198, 7.914, 16.203], [8.487, 1.21, 6.817], [0.274, 4.677, 10.397], [2.43, 10.049, 12.286], [0.017, 8.71, 8.991], [10.582, 4.628, 11.972], [3.513, 2.834, 6.026], [1.153, 10.223, 11.336], [8.982, 0.571, 11.429], [0.571, 7.324, 5.581], [4.574, 1.642, 6.399], [4.758, 7.742, 8.42], [2.529, 9.744, 13.909], [9.486, 1.478, 10.174], [6.07, 0.255, 9.791], [4.021, 9.179, 14.165], [0.358, 5.767, 6.02], [0.873, 3.283, 9.841], [0.731, 8.987, 10.414], [5.62, 6.753, 7.482], [9.351, 6.058, 8.546], [1.377, 5.761, 9.917], [9.3, 4.914, 9.691], [4.083, 9.208, 6.005], [3.758, 5.173, 10.536], [9.772, 5.047, 13.33], [9.804, 0.37, 7.239], [9.598, 7.428, 9.311], [4.896, 7.964, 5.28], [0.142, 5.61, 7.641], [4.504, 1.344, 8.004], [7.608, 1.331, 11.96], [2.808, 4.881, 13.193], [0.369, 1.413, 7.944], [4.37, 0.25, 5.581], [3.828, 5.579, 12.172], [9.456, 5.36, 5.285], [9.745, 3.733, 14.264], [3.315, 7.041, 8.586], [0.327, 6.519, 15.727], [5.601, 9.328, 13.779], [8.207, 6.273, 7.432], [3.06, 4.377, 6.34], [7.349, 2.369, 7.028], [5.942, 7.172, 17.471], [9.764, 4.341, 23.565], [6.267, 7.148, 23.621], [7.5, 9.527, 19.36], [1.017, 8.299, 23.19], [9.766, 9.591, 23.566], [8.014, 3.048, 23.194], [10.166, 1.607, 16.175], [1.016, 6.829, 21.799], [1.014, 4.305, 21.607], [2.764, 4.341, 23.561], [9.257, 8.378, 19.292], [1.434, 8.622, 14.265], [2.766, 0.465, 22.091], [6.679, 9.223, 17.413], [8.018, 8.298, 23.194], [6.262, 1.898, 23.622], [6.265, 0.462, 22.096], [1.015, 3.049, 23.189], [8.013, 1.578, 21.808], [6.265, 0.38, 20.024], [2.766, 5.715, 22.091], [9.511, 6.668, 18.342], [4.524, 9.554, 21.608], [4.628, 5.631, 17.531], [2.766, 7.151, 23.616], [4.521, 4.305, 21.609], [4.516, 3.049, 23.192], [1.274, 2.125, 19.056], [1.849, 4.648, 18.223], [0.776, 9.184, 19.481], [8.016, 6.828, 21.805], [3.05, 6.524, 19.967], [7.384, 2.128, 16.164], [8.015, 4.302, 21.611], [2.815, 6.371, 17.906], [8.817, 3.506, 16.076], [6.71, 6.088, 14.042], [4.518, 6.829, 21.803], [9.763, 0.463, 22.094], [4.013, 8.127, 17.968], [9.867, 5.52, 19.909], [6.11, 7.959, 19.642], [7.627, 6.271, 18.011], [8.015, 9.553, 21.612], [0.29, 9.911, 15.683], [6.265, 4.339, 23.568], [8.351, 0.438, 18.052], [6.1, 7.228, 15.511], [10.006, 5.391, 16.563], [1.014, 9.554, 21.607], [7.584, 0.141, 16.222], [9.769, 7.15, 23.617], [4.145, 8.237, 19.978], [4.519, 8.299, 23.192], [1.013, 1.578, 21.8], [0.632, 3.921, 19.461], [6.208, 7.998, 13.102], [8.994, -0.51, 15.048], [0.765, -0.375, 17.628], [6.267, 5.712, 22.095], [4.516, 1.58, 21.802], [9.765, 5.714, 22.093], [6.266, 9.589, 23.57], [2.767, 9.592, 23.56], [9.494, 3.303, 18.204], [2.764, 1.901, 23.615], [1.039, 7.445, 18.483], [10.153, 1.331, 18.2], [2.726, 9.716, 19.812], [9.766, 1.9, 23.619], [9.96, 0.262, 19.981], [2.865, 2.469, 12.033], [1.952, 3.388, 15.647], [1.956, 6.404, 15.898], [0.219, 6.175, 14.101], [6.664, 3.192, 19.224], [6.541, 4.864, 10.157], [2.196, 6.731, 13.856], [6.186, -0.095, 14.767], [4.896, 8.184, 11.551], [3.749, 0.469, 17.62], [5.972, 2.61, 13.787], [10.361, 0.224, 12.224], [7.354, 4.644, 15.24]]}, "run_times": ["melt and quench of 2 cells with the learned potential PET-MAD, 64 runs (157 atoms): 2,213 to 6,063 s each on 4 vCPUs (AMD EPYC, Intel Xeon).", "r²SCAN relaxation, 122 runs (157 atoms): 121 to 1,077 s each on 16 vCPUs (AMD EPYC, Intel Xeon).", "HSE06 single point, 4 runs (157 atoms): 434 to 821 s each on 16 vCPUs (AMD EPYC, Intel Xeon)."]}